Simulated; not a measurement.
{"formula": "Sc2W3O12", "space_group": "Pbcn", "property": "band gap", "method": {"name": "HSE06, without phonons or spin–orbit coupling, but for the values that name the coupling", "program": "dft"}, "notes": ["The change that spin–orbit coupling makes to the gap is from HSE06 made self-consistent with it.", "Coordinates of k are in the reciprocal axes of the conventional cell."], "values": {"band_gap_eV": 5.77, "gap_type": "indirect", "valence_top_at": "Γ", "conduction_bottom_at": "zone-boundary point k = (0, 0.5, 0)", "least_direct_gap_eV": 5.86, "least_direct_gap_at": "zone-boundary point k = (0, 0.5, 0)", "band_gap_with_spin_orbit_eV": 5.76, "least_direct_gap_with_spin_orbit_eV": 5.85}, "structure": {"cell": {"a": 13.365, "b": 9.621, "c": 9.718}, "sites": [["Sc", "8d", 0.119, 0.2493, 0.0342], ["W", "4c", 0, 0.9755, 0.25], ["W", "8d", 0.1444, 0.3959, 0.3809], ["O", "8d", 0.0275, 0.3216, 0.4247], ["O", "8d", 0.0604, 0.1301, 0.8742], ["O", "8d", 0.0904, 0.0828, 0.1689], ["O", "8d", 0.1397, 0.4219, 0.9081], ["O", "8d", 0.1692, 0.3634, 0.2044], ["O", "8d", 0.2392, 0.3212, 0.4853]], "relaxed_in": "r²SCAN", "starting_structure": "a measured one from the Crystallography Open Database"}, "ground_state": {"method": "r²SCAN", "program": "dft", "energy_above_hull_meV_per_atom": 0, "band_gap_eV": 4.61, "band_gap_with_spin_orbit_eV": 4.6, "magnetic_order": "none"}, "notes_on_the_results": {"on_the_method": {"known_error": "In our tests on 35 oxides of early transition metals to which it gave over 4 eV, HSE06's gap was always wider than the measured one, mostly an edge of absorption, by 1.0 eV on average."}}, "run_times": {"this_property": ["HSE06 single point with band energies (68 atoms, 4 k-points, bands at 3 k-points): 47 s on 32 vCPUs (AMD EPYC).", "HSE06 single point (68 atoms, 4 k-points): 23 s on 32 vCPUs (AMD EPYC).", "HSE06+SOC single point (68 atoms, 4 k-points): 7.4 min on 32 vCPUs (Intel Xeon).", "Together these used 4.6 vCPU-hours."]}}